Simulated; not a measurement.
{"material": "amorphous Sc₂O₃ on monolayer MoTe₂", "family": "amorphous insulators on monolayer channels", "design": {"channel": "MoTe2", "host": "Sc", "guest": null, "share": 0.3, "nitrogen": 0}, "what": "band alignment of amorphous Sc₂O₃ and monolayer MoTe₂, as the mean of 16 stacks", "method": "A stack is periodic, with one perfect trigonal prismatic sheet of 12 formula units between the two faces of a film of the insulator. The film was melted and quenched alone by the learned potential PET-MAD, with every mass set to 25 u, and four hydrogens on each face, which extra anions balance (two H₂O in an oxide). Restraints kept it within 21 Å, the anions apart, and each hydrogen on an anion near its face. That potential, with D3's dispersion, laid the sheet on the film and set the stack's height. Then r²SCAN+rVV10 relaxed its atoms for up to about eight steps at Γ, and r²SCAN at one other k-point lined up the sheet and the film's middle by the potentials at their atoms. The insulator's edges are medians over 5 cells of the glass alone, which PET-MAD quenched and r²SCAN relaxed. They are from PBE0 with 1/ε∞ of exact exchange, in one snapshot of PET-MAD's zero-point and 300 K vibrations. The sheet is cut from the 2H crystal, as r²SCAN+rVV10 relaxes that. Its edges are the free sheet's in HSE06, each moved as spin–orbit coupling moves r²SCAN's. The code is our DFT code, but for the crystal, the spin–orbit shifts and the glass's ε∞, which are VASP's. VASP is version 6.6.1, in our patched build r9 for the channel, and our patched build r10 for the permittivity. Stacks and cells of the glass are tested by their structures, with limits of our own, and those that fail are left out of the means. A stack fails if its film flew apart in the melt, if its film is polarised, if it holds a molecule of N₂, or if it partly crystallised. A cell of the glass fails for either of the last two reasons, and also counts as partly crystallised if neighbouring cations' bond-order vectors q₆ overlap by over 0.5 on average. One with a bond between two anions is also run in r²SCAN on 2×2×2 k-points, and fails unless it has a gap of at least 0.5 eV there. Any that fail several tests are counted under only one. The method's own check against measurements was made without these tests. A film counts as polarised if its ions' formal charges, such as −2 for O, add up to a dipole of over 15 e Å, or if its potential varies by over 1 eV with depth. That potential is r²SCAN's at the atoms, less the bulk glass's, averaged over each of six layers 3 Å deep, and without the part that the two surfaces share in the median of this design's films. In 1 of the 5 cells of the glass that count, the conduction edge passes over a different number of empty levels in the snapshot than at rest, so its shift with the vibrations is partly a change of level. PET-MAD gives forces in two ways, as the gradient of its energy and by a quicker direct prediction, which needn't agree with it. The glass alone was quenched with the gradient. The stacks, and the glasses in the method's own check against measurements, were quenched with the direct forces. The optical permittivity is from r²SCAN in VASP.", "check_against_measurements": {"summary": "This method failed its check, against 20 barriers for holes by photoemission on MoS₂ and WS₂ of one or more layers. A change of insulator was 1.31 eV off (root mean square), where 0.5 was allowed and predicting no change gives 1.28. The values were 1.0 eV off, and the worst, one each of TiO₂ and ZnO, 2.5 eV. Three changes of channel on silica were 0.95 eV off, against 0.57. Six conduction edges by internal photoemission were from 0.4 eV too low to 1.4 eV too high. These figures are from before hydrogen was tethered to the anions in the melt. The channel's gap, which the barrier for electrons subtracts, is unchecked, as are the density, the permittivity and the bonds.", "properties": {}}, "caveats": ["A stack has a gap if r²SCAN gives it over 0.3 eV at its one k-point. The others are averaged in, and the mean is unsound if they are the majority.", "By our own rule, a cell is partly crystallised if its cations' strongest Bragg peak is over half a perfect crystal's. Glassy ones have 0.15 to 0.4 of it, and some lie between.", "The hybrid's gaps of these glasses can miss those of real films by about 2 eV either way. Silica's is 9.9 eV against a measured 8.9 (Afanas'ev and Stesmans, 2000).", "The quick quench leaves defects in some films, such as molecules of water, or silicon with under four anions."], "caution": "Some of these results are doubtful; see the notes after them.", "percent_of_stacks_with_a_gap": 100.0, "channel_gap_ev": 1.373, "values": {"electron_barrier_ev": 2.424, "hole_barrier_ev": 2.005, "insulator_gap_ev": 5.801, "density_g_cm3": 3.718, "optical_permittivity": 4.258}, "standard_errors_of_sampling": {"electron_barrier_ev": 0.12, "hole_barrier_ev": 0.088, "insulator_gap_ev": 0.154, "density_g_cm3": 0.042, "optical_permittivity": 0.049}, "standard_deviation_between_stacks_ev": 0.232, "with_the_glass_edges_from": {"r2scan": {"electron_barrier_ev": 1.838, "hole_barrier_ev": 1.108}, "hse06": {"electron_barrier_ev": 2.335, "hole_barrier_ev": 1.775}, "dielectric_dependent_pbe0_at_rest": {"electron_barrier_ev": 2.659, "hole_barrier_ev": 2.099}}, "tests_of_the_structures": {"stacks": {"calculated": 16, "passed": 16}, "cells_of_the_glass": {"calculated": 6, "passed": 5, "partly_crystallised": 1}}, "estimate_for_four_sheets": {"how": "No such stack was calculated. Four free sheets' edges are placed by the potentials at their outermost sheet's atoms, in the monolayer's line-up. They are from a 6×6 k-mesh, which can widen the gap by about 0.1 eV.", "electron_barrier_ev": 2.444, "hole_barrier_ev": 1.998, "channel_gap_ev": 1.36}, "definitions": "The barrier for holes is the channel's valence edge less the insulator's, and that for electrons is the insulator's conduction edge less the channel's. By our own rule, the glass's valence edge passes over one filled level for every 20 anions, which in oxides usually puts it 0.2 to 0.7 eV under the highest, and with nitrogen can put it further. Its conduction edge passes over up to as many empty levels that are spread over fewer than ten atoms.", "notes_on_the_results": {"caveats": ["The barriers rest on the dipoles of the film's faces, which the potential and the assumed amount of hydrogen set, and the standard errors leave that out. The potential feels no long-range field, and nothing keeps a film unpolarised. So a stack's barriers are for the film's middle, between faces whose own can differ by up to 1 eV in the stacks that count. An insulator that is grown on a sheet may meet it quite differently, and its screening of the sheet's gap isn't included."]}, "run_times": ["r²SCAN and HSE06 on the channel in our DFT code, 2 runs (3 to 12 atoms): 17 to 235 s each on 16 vCPUs (AMD EPYC, Intel Xeon).", "melt and quench of the film with PET-MAD, 16 runs (157 atoms): 1,163 to 3,237 s each on 4 vCPUs (AMD EPYC, Intel Xeon).", "relaxation of the sheet on the film with PET-MAD and D3, 16 runs (193 atoms): 324 to 1,124 s each on 4 vCPUs (AMD EPYC, Intel Xeon).", "r²SCAN+rVV10 relaxation of the stack in our DFT code, 16 runs (193 atoms): 97 to 194 s each on 16 vCPUs (AMD EPYC).", "melt, quench and vibrations of the glass with PET-MAD, on its energy's gradient, 6 runs (105 atoms): 5,042 to 5,521 s each on 4 vCPUs (AMD EPYC).", "r²SCAN relaxation of the glass in our DFT code, 6 runs (105 atoms): 100 to 505 s each on 16 vCPUs (AMD EPYC, Intel Xeon).", "levels of the glass in our DFT code, once with HSE06 and twice with dielectric-dependent PBE0, 6 runs (105 atoms): 187 to 273 s each on 16 vCPUs (AMD EPYC)."]}